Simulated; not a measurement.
{"formula": "V3TeI4Br3", "space_group": "P1", "property": "relaxed structure and formation energy", "method": {"name": "r²SCAN+U+rVV10 (U = 1 eV on V)", "program": "dft", "known_error": "On oxides and halides with a U in our tests, it missed measured formation enthalpies by 0.03 eV per atom and volumes by 2% on average. Its competing phases and elements may have used any of our builds. Put on one zero, their energies agreed within 0.13 meV per atom in nine of ten, but about one magnetic run in fifty ended in another state."}, "notes": ["A learned potential took the relaxation's first steps, and DFT finished it. No distortion of lower symmetry was looked for, except any that an order of spins or orbitals brings, so the crystal may be unstable against one.", "The values with spin–orbit coupling rest on a further run, with no atom moved and the spins started along c. All the others leave it out.", "The hull is built from a list of measured and predicted phases of these elements, in the same method. Most of those were relaxed by a learned potential and then loosely by DFT, which in a few left the potential's cell as it was.", "The energies of the metals with a U, and of O₂, F₂ and Cl₂, each have a shift that is fitted to measured formation enthalpies.", "A label such as V1 counts that element's sites, in the structure's order.", "Our list of phases has no other structure of this formula, so none was compared.", "In our tests on five chlorides and bromides, the gap in r²SCAN with a U was up to 1.5 eV too narrow.", "With spin–orbit coupling a gap in r²SCAN+U+rVV10 is usually too narrow, so it needn't be nearer the real one than the gap without.", "r²SCAN+U+rVV10 can choose the wrong magnetic order, or give one to a crystal that really has none.", "With a U, an order of the d orbitals can distort a crystal far more than it really does."], "caution": "Some of these results are doubtful; see the notes after them.", "structure": {"cell": {"a": 6.509, "b": 7.669, "c": 7.81, "alpha": 60.71, "beta": 89.13, "gamma": 89.26}, "sites": [["V", "1a", 0, 0, 0], ["V", "1a", 0.0009, 0.5439, 0.002], ["V", "1a", 0.9942, 0.5251, 0.4858], ["Te", "1a", 0.7326, 0.6801, 0.1721], ["I", "1a", 0.2481, 0.3513, 0.831], ["I", "1a", 0.7605, 0.6908, 0.6619], ["I", "1a", 0.7652, 0.183, 0.6665], ["I", "1a", 0.7646, 0.1903, 0.1548], ["Br", "1a", 0.2129, 0.8434, 0.3134], ["Br", "1a", 0.2186, 0.3747, 0.3213], ["Br", "1a", 0.2322, 0.8477, 0.8431]], "relaxed_in": "r²SCAN+U+rVV10 (U = 1 eV on V)", "before_relaxation": {"source": "a calculated one, made by putting other elements into a structure from the Materials Project or the Crystallography Open Database and relaxing it with the learned potential PET-OMat", "space_group": "P3m1", "cell": {"a": 7.654, "c": 7.207}, "sites": [["V", "3d", 0.1468, 0.8532, 0], ["Te", "1a", 0, 0, 0.2573], ["I", "1b", "1/3", "2/3", 0.7903], ["I", "3d", 0.4997, 0.5003, 0.208], ["Br", "3d", 0.8433, 0.1567, 0.7871]]}}, "values": {"formation_energy_eV_per_atom": -0.687, "energy_above_hull_meV_per_atom": 141, "band_gap_eV": 0.59, "gap_is_direct": false, "least_direct_gap_eV": 0.65, "density_g_per_cm3": 5.02, "volume_Å3_per_atom": 30.9, "magnetic_order": "ferromagnetic", "kind_of_order_is_decided_in_this_method": true, "net_moment_μB_per_formula_unit": 6.0, "formation_energy_with_spin_orbit_eV_per_atom": -0.678, "band_gap_with_spin_orbit_eV": 0.39, "dimensions_of_bonding": 2, "is_polar": true, "nearest_neighbours_Å": {"V–Br": 2.54, "V–Te": 2.67, "V–I": 2.72}, "neighbours": {"V1, V2 and V3": "2 Br at 2.54 to 2.61 Å, 3 I at 2.72 to 2.89 Å and 1 Te at 2.67 to 2.77 Å", "Te": "3 V (1 at 2.67, 1 at 2.75 and 1 at 2.77 Å)", "I1": "3 V (1 at 2.86 and 2 at 2.89 Å)", "I2, I3 and I4": "2 V at 2.72 to 2.83 Å (95 to 97° apart)", "Br1, Br2 and Br3": "2 V at 2.54 to 2.61 Å (87 to 94° apart)"}, "shortest_distances_of_other_pairs_Å": {"V–V": 3.49}, "lowest_mixture_of_other_formulas": [{"formula": "VBr2", "space_group": "P-3m1", "share_of_atoms": 0.409, "formation_energy_eV_per_atom": -1.209, "structure_is_from": "the Materials Project"}, {"formula": "VI2", "space_group": "P-3m1", "share_of_atoms": 0.409, "formation_energy_eV_per_atom": -0.774, "structure_is_from": "the Materials Project"}, {"formula": "TeI", "space_group": "C2/m", "share_of_atoms": 0.182, "formation_energy_eV_per_atom": -0.09, "structure_is_from": "the Materials Project"}], "energy_above_that_mixture_meV_per_atom": 141}, "notes_on_the_results": {"notes": ["The crystal's relaxation began in space group P3m1 with 11 atoms in the primitive cell, and didn't keep that symmetry.", "Through its 1 Te, 3 I and 2 Br, each V shares edges with 4 V.", "The strongest bonds, judged by their lengths, form layers, and the shortest contact between those is Te–Br at 3.92 Å.", "The formation energy is relative to V's fitted energy, trigonal Te, solid I₂ and solid Br₂.", "Occupations of the d shells' natural orbitals, out of 1 for each spin, with U = 1 eV on V: V1, majority 0.99, 0.95, 0.41, 0.33, 0.22 and minority 0.25, 0.24, 0.09, 0.06, 0.05; V2, majority 0.99, 0.98, 0.53, 0.28, 0.24 and minority 0.24, 0.19, 0.07, 0.05 × 2; V3, majority 0.99, 0.98, 0.40, 0.35, 0.21 and minority 0.25, 0.23, 0.09, 0.05 × 2.", "The electrons with a U may settle in several states, and this is the lowest that a search found in this cell. The orbitals with a U have less symmetry than the starting structure, and the atoms were free to follow.", "The band gap is indirect, from a point near k = (0.24, 0.09, −0.06) to a point near k = (0.13, 0.48, −0.02). Both edges of the gap belong to the majority spin. The least direct gap within one spin lies at a point near k = (0.12, 0.38, 0.08). Here k is in the reciprocal axes of the conventional cell.", "Spin–orbit coupling changes the gap by at most a third, and on average narrows the direct gaps by under a third of the least one, so the bands are taken not to be inverted by it."]}, "run_times": {"relaxation_and_ground_state": ["r²SCAN+U+rVV10 single point, 10 runs (11 atoms): from 15 s (80 k-points, light settings) to 39 s (30 k-points, spin-polarised) on 4 vCPUs, summing to 4.2 min.", "r²SCAN+U+rVV10 single point, 48 runs (spin-polarised): from 9 s (22 atoms, 32 k-points, light settings) to 1.9 min (22 atoms, 40 k-points, light settings) on 16 vCPUs, summing to 20 min.", "r²SCAN+U+rVV10 search for the lowest filling of the orbitals, 3 runs (11 atoms, spin-polarised, light settings): from 38 s (8 k-points) to 3.6 min (9 k-points) on 4 vCPUs (AMD EPYC), summing to 5.4 min.", "r²SCAN+U+rVV10 relaxation, 18 runs (spin-polarised): from 20 s (11 atoms, 150 k-points, 2 steps) to 3.9 min (11 atoms, 150 k-points, 14 steps) on 16 vCPUs, summing to 34 min.", "r²SCAN+U+rVV10 single point, 6 runs (spin-polarised, light settings): from 58 s (11 atoms, 80 k-points) to 4.7 min (22 atoms, 36 k-points) on 16 vCPUs (AMD EPYC), summing to 14 min.", "r²SCAN+U+rVV10 single point with band energies, 4 runs (11 atoms, spin-polarised): from 18 s (36 k-points, bands at 21 k-points) to 96 s (150 k-points, bands at 45 k-points) on 16 vCPUs, summing to 3.4 min.", "r²SCAN+U+rVV10+SOC single point with band energies, 2 runs (11 atoms, 36 k-points): 54 s (bands at 21 k-points) and 54 s (with a search for the band edges over many further k-points) on 16 vCPUs (AMD EPYC).", "Together these used 20 vCPU-hours."]}}